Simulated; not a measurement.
{"formula": "ZrCoGa", "space_group": "P-62m", "property": "surface energy and work function", "of": {"face": "(1 1 -2 0)", "terminations": ["half a plane of Ga, with 2 Ga at 0.72 Å beneath it as cut", "half a plane of Ga, with 2 Zr at 0.46 Å beneath it as cut"]}, "method": {"name": "r²SCAN on a slab", "program": "dft", "known_error": "In our r²SCAN tests on four faces of Fe and Ni, work functions were 0.25 to 1.0 eV too low, and Fe's mean surface energy matched measurement; other magnets' are untested."}, "notes": ["Those differ slightly, which adds to the error of any difference between the runs, and can by itself fail a check.", "The slab was started in the crystal's magnetic order, and no other was tried at the face.", "The surface stress is rough: in our test on one face of a metal, it went from 0.8 to 1.9 N/m with the mesh and the thickness.", "The moments are sizes, for each element's outermost atoms, however deep those lie. Each is within a sphere whose radius is about 0.4 of its atom's shortest bond, so a change in that bond at the face changes the value by that alone.", "The cut leaves half of one plane on each side, and a face that ends in a whole plane can have very different values.", "The slab's two sides differ, so its energy and stress are their means, and any pair of numbers is in the order of the terminations.", "The slab is bare and stoichiometric. A learned potential (PET-OMat) chose its cut and starting positions, from which r²SCAN relaxed it, with its middle held. A reconstruction may have been missed, and no other thickness was tried.", "The remaining notes are on the crystal's structure and ground state.", "r²SCAN puts the magnetic metals Cr, Fe and Co too low in energy beside many of their compounds, so one that has been made can seem unstable, most of all where that element is among its competing phases.", "r²SCAN can give a metal moments that are too large, or that the real one lacks, and can choose the wrong order."], "caution": "The crystal's structure or ground state is in some doubt; see the notes after the results.", "values": {"mean_surface_energy_J_per_m2": 2.11, "work_function_eV": [4.35, 3.22], "mean_tensile_surface_stress_averaged_over_directions_N_per_m": 1.4, "outer_atoms_move_out_from_slab_middle_A": [{"Ga": -0.15}, {"Ga": -0.4}], "moment_within_spheres_of_topmost_atoms_μB": [{"Co": {"least": 1.01, "greatest": 1.64}}, {"Co": {"least": 0.52, "greatest": 1.42}}], "their_moment_within_spheres_in_the_crystal_μB": [{"Co": 0.97}, {"Co": 0.97}]}, "structure": {"cell": {"a": 7.006, "c": 3.277}, "sites": [["Zr", "3f", 0.3998, 0, 0], ["Co", "1a", 0, 0, 0], ["Co", "2d", "1/3", "2/3", 0.5], ["Ga", "3g", 0.7348, 0, 0.5]], "relaxed_in": "r²SCAN", "starting_structure": "a calculated one from the Materials Project", "slab": {"atoms": 72, "thickness_A": 14.0, "surface_cell": {"a": 6.55, "b": 12.13, "gamma": 90.0}}}, "ground_state": {"method": "r²SCAN", "program": "dft", "energy_above_hull_meV_per_atom": 5, "magnetic_order": "ferrimagnetic", "kind_of_order_is_decided_in_this_method": false}, "notes_on_the_results": {"notes": ["Relaxing forms new Co–Co bonds of 2.40 Å.", "The cut breaks 27.7 Zr–Ga (2.86 to 2.97 Å), 12.6 Zr–Co (2.70 to 2.80 Å) and 10.1 Co–Ga (2.48 to 2.61 Å) bonds per nm², for the two new faces together.", "Another cut of this face gives 2.09 J/m², as the mean of its two sides.", "The remaining notes are on the crystal's structure and ground state.", "The magnetic order is undecided, since most of the net moment is that of Co spins, alone or in chains or layers, on which the other spins' couplings largely cancel, and no order was obtained that differs only in that these alternate."]}, "run_times": {"this_property": ["The learned potential PET-OMat, first guess at the structure, which DFT may not use (9 atoms): 7 s on 4 vCPUs (Intel Xeon).", "The learned potential PET-OMat, screening and relaxations of candidate slabs, 3 runs (at most 96 atoms): from 48 s (1 face) to 2.7 min (10 faces) on 16 vCPUs, summing to 5.7 min.", "r²SCAN relaxation in a fixed cell (45 atoms, 25 k-points, spin-polarised, cell with vacuum, 8 steps): 11 min on 16 vCPUs (Intel Xeon 6975P-C).", "r²SCAN single point (45 atoms, 49 k-points, spin-polarised, cell with vacuum): 88 min on 16 vCPUs (Intel Xeon).", "r²SCAN single point (9 atoms, 1,615 k-points, spin-polarised): 15 min on 4 vCPUs (Intel Xeon Platinum 8488C).", "r²SCAN single point (9 atoms, 1,372 k-points, spin-polarised): 1.7 min on 16 vCPUs (AMD EPYC).", "r²SCAN relaxation in a fixed cell, 5 runs (spin-polarised, cell with vacuum): from 2.0 min (18 atoms, 66 k-points, 6 steps) to 13 min (72 atoms, 18 k-points, 8 steps) on 16 vCPUs (AMD EPYC), summing to 24 min.", "r²SCAN single point, 8 runs (spin-polarised): from 78 s (9 atoms, 1,496 k-points) to 14 min (72 atoms, 45 k-points, cell with vacuum) on 16 vCPUs (AMD EPYC), summing to 33 min.", "Together these used 44 vCPU-hours.", "These runs were for 6 cuts of its faces together."]}}